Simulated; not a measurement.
{"subject": "InP with Si on 1.56% of the In sites (3.1×10²⁰ cm⁻³)", "series": ["Dopants on 1.56% of the In sites of InP (3.1×10²⁰ cm⁻³)", "Si on In in InP"], "host": {"name": "InP", "space_group": "F-43m", "conventional_vectors_ang": {"a": [5.886, 0.0, 0.0], "b": [0.0, 5.886, 0.0], "c": [0.0, 0.0, 5.886]}, "about": "Its lattice was relaxed beforehand in our DFT code, with r²SCAN+rVV10.", "conduction_edge_at": "Γ", "valence_edge_at": "Γ"}, "cell": {"about": "One neutral dopant in a periodic cell with the undoped lattice, so the dopants form an ordered array, all of them substitutional, with no pairs, clusters or compensating defects. It doesn't show whether so much can be dissolved, or how much of it would be active in a real sample. In particular, one neutral dopant can't form a negative DX centre by taking another's electron.", "formula": "In63P64Si", "nearest_dopants_apart_ang": 16.6, "vectors_ang": [[0.0, 11.771, 11.771], [11.771, 0.0, 11.771], [11.771, 11.771, 0.0]]}, "structure": {"method": "r²SCAN in VASP 6.6.1 (our patched build), on a k-mesh of 3×3×3, through Γ, with our own optimiser. PBEsol first relaxed 6 starts with no symmetry in a cell of 64 atoms: the dopant on its site, with its neighbours moved out or in, with a bond broken in either of two ways, and shaken. r²SCAN then relaxed the lowest few there, each with the symmetry that it nearly had, and the best once more with no symmetry and a bond stretched. The lowest, and up to three others that might be lower at this concentration, were then relaxed in this cell. A form with less symmetry is taken only if it's lower by about 0.03 eV. In r²SCAN, a dopant whose valence differs from the replaced atom's began with a moment, and unless one is given lost it, or was lower without it. A hybrid's own relaxation, which wasn't run, might trap a carrier that this leaves free.", "site": "In site, beside 4 P", "point_group": "-43m", "keeps_the_site's_symmetry": true, "dopant's_move_ang": 0.0, "bonds_ang": ["P 2.309", "P 2.309", "P 2.309", "P 2.309"], "the_replaced_atom's_bonds_ang": ["P 2.549", "P 2.549", "P 2.549", "P 2.549"], "atoms_near_the_dopant_ang": ["Si 0.000 0.000 0.000", "P 1.333 -1.333 -1.333", "P -1.333 1.333 -1.333", "P -1.333 -1.333 1.333", "P 1.333 1.333 1.333", "In 2.911 2.911 -0.020", "In -2.910 -2.910 -0.020", "In 2.911 -0.020 2.911", "In 0.020 -2.910 2.911", "In -2.910 -0.020 -2.910", "In 0.020 2.911 -2.910", "In -0.020 2.911 2.911", "In -2.910 0.020 2.911", "In -2.910 2.911 0.020", "In -0.020 -2.910 -2.910", "In 2.911 0.020 -2.910", "In 2.911 -2.910 0.020"]}, "lattice_strain": {"no_result": "It's left out, as this cell's k-mesh is too coarse. "}, "bands": {"method": "Each method is a self-consistent run in VASP 6.6.1 (our patched build) on the structure above, with a Gaussian smearing of 0.08 eV and no spin–orbit coupling. Our own script unfolds its orbitals by projecting them on the host's Bloch states. A doped cell's band edge is where most of the weight of the host's edge state has gone, so the dopant's own states may lie in the gap beyond it. Where the dopant splits degenerate states, an edge or valley is the mean of those that fold onto one k-point of the cell. Changes are from the same cell with no dopant, and an edge's own shift is against the mean potential at the cores of the host's atoms beyond the dopant's neighbours. A share on an atom is that of the weight within all the atoms' spheres. Carriers count as free where over half of their orbital (or 35%, if that gives a whole number of them) lies on the host's few states nearest the edge, or nearly all on its nearest dozen, and the edge itself holds some. Two filled orbitals that share one such state evenly count as one. The plane waves reach 330 eV, with the PAW files In_d_GW, P_GW and Si_GW. The undoped host's Fermi surface for that many carriers comes from fine k-meshes of its primitive cell, in the same method, at 0 K, and gives the rigid bands' values. The unfolded band's shift and slope at 4 pairs of k-points then give the values with the dopant, and those with the same carriers in a uniform background in its place. Those points lie away from the array's Bragg planes, on HSE06's surface for the nearest of 0.5, 1, 2 or 3 carriers in the cell. An ordered array also slows an orbital just by mixing in the host's states that it folds nearby, as a random alloy wouldn't. So the slope is divided by that which the same mixture of up to 14 of the nearest would have in the rigid bands. The Fermi level and the edges keep the array's repulsion between those states, except among nearly level ones, whose mean is taken. The optical mass is ne²/ε₀ωp², with ωp unscreened, so a measured plasma edge lies lower by about √ε∞. It has no enhancement by phonons. None of these functionals has the carriers' dynamical screening, which narrows a real doped crystal's gap, and only the hybrid has part of their exchange. The absorption edge is the lowest vertical transition that the carriers don't block, whether or not it's allowed, with no excitons or band tails. The band that holds no carriers is taken to shift as its edge does. The array folds host states near the conduction edge onto each other, and the dopant's self-consistent potential mixes them. The scattering potential is the root-mean-square matrix element between those that first become nearly level, about 0.88 eV from the edge and 0.93 Å⁻¹ apart, times the cell's volume. Where a second band is nearly level at the same wavevector, the mean includes the element with it too, which may be zero by symmetry. In the Born approximation the rate of scattering between them goes as its square. It isn't a mobility, and says nothing of scattering between other states. It's left out where the dopant mixes them strongly with further levels.", "known_error": "The masses missed our check against measured plasma energies: for 10 pairs of host and dopant, HSE06's median error was 32%, and the meta-GGAs' 19 to 34%. In HSE06, Mo in In₂O₃ got no mass, and counts as a miss. P in Ge was within 1%, Sn in In₂O₃ about 10% too light, C in GaAs 45% too heavy, and Nb in SrTiO₃ 65% too light. Two labs' masses for Al in ZnO themselves differ by a factor of 1.8. The rise of the absorption edge, or of the Fermi level over the valence edge, missed our check: for 10 donors in oxides and GaN, HSE06's was always above the measured one, by a median of 0.24 eV, or 82%, and the meta-GGAs' by 0.23 to 0.29 eV. It had the right order in 39 of the 41 pairs of one lab's samples that differ by over 0.05 eV. The gap's narrowing by carriers missed our check: for Si in β-Ga₂O₃ and Zn in GaAs, HSE06 gave only about 12% of that inferred from measurements, and the meta-GGAs about 5%. In our tests on F in ZnO and Al in Si, a cutoff of 620 eV with finer grids moved the meta-GGAs' change of gap, Fermi level and mass by at most 1%. For Al in 54 atoms of Si, a finer k-mesh moved HSE06's by 3%, 1% and under 1%. The array's shape matters. For 147 dopants in two shapes of cell, scaled to one concentration, r²SCAN's change of gap differed by a median of 0.012 eV (28% of it), and for one in ten by over 0.04 eV, or more than its own size. Between two shapes of cell, for 120 donors and acceptors in r²SCAN, the dopant's effect on the Fermi level differed by a median of 0.006 eV (2% of its depth), and for one in ten by over 0.04 eV (9%). Its effect on the mass differed by under 4% of the mass for nine in ten. ", "r²SCAN, a meta-GGA": {"k_mesh": "3×3×3, through Γ", "spin": "It was run without spin.", "outcome": "Each dopant gives 1 free electron to the host's conduction band, or 3.1×10²⁰ cm⁻³.", "gap_change_eV": -0.052, "conduction_edge": {"shift_eV": -0.077, "weight_kept_percent": 94, "on_the_dopant_percent": 1.8}, "valence_edge": {"shift_eV": -0.025, "weight_kept_percent": 97, "on_the_dopant_percent": 0.1}, "free_electrons": {"with_the_dopant": {"fermi_level_above_the_conduction_edge_eV": 0.849, "fermi_level_above_the_valence_edge_eV": 1.873, "absorption_edge's_rise_eV": 0.854, "optical_mass_in_electron_masses": 0.259, "unscreened_plasma_energy_eV": 1.28}, "undoped_in_a_uniform_background": {"gap_change_eV": -0.005, "fermi_level_above_the_conduction_edge_eV": 0.819, "absorption_edge's_rise_eV": 0.871, "optical_mass_in_electron_masses": 0.256, "unscreened_plasma_energy_eV": 1.28}, "undoped_with_rigid_bands": {"fermi_level_above_the_conduction_edge_eV": 0.819, "absorption_edge's_rise_eV": 0.876, "optical_mass_in_electron_masses": 0.256, "unscreened_plasma_energy_eV": 1.28, "states_at_the_fermi_level_per_eV_cm3": 2.4e+21}, "rigid_bands'_change_with_spin_orbit_coupling": {"fermi_level's_depth_eV": -0.002, "optical_mass_percent": 0}}, "band_at_the_fermi_surface": {"slope_over_the_undoped_band's": 0.99, "at_each_pair_of_k_points": [0.89, 1.04, 0.99, 0.99], "with_only_the_seven_nearest_put_down_to_the_array": 0.99, "with_the_array's_own_slowing": 0.99, "weight_kept_percent": 93, "on_the_dopant_percent": 3.5, "mostly_in_its_shell": "s", "on_the_replaced_atom_when_undoped_percent": 0.9}, "scattering_potential_for_electrons_eV_ang3": 190.0, "notes": ["The dopant's effect on the Fermi level's depth is uncertain. Against the uniform background it's +0.03 eV by the sampled k-points, but -0.04 eV by the two cells' own k-meshes, of a depth of 0.85 eV."]}, "TASK, a meta-GGA made for band gaps": {"k_mesh": "3×3×3, through Γ", "spin": "It was run without spin.", "outcome": "Each dopant gives 1 free electron to the host's conduction band, or 3.1×10²⁰ cm⁻³.", "gap_change_eV": -0.07, "conduction_edge": {"shift_eV": -0.097, "weight_kept_percent": 90, "on_the_dopant_percent": 2.6, "split_between": [{"shift_eV": -0.097, "weight_percent": 90}, {"shift_eV": 0.383, "weight_percent": 8}]}, "valence_edge": {"shift_eV": -0.026, "weight_kept_percent": 97, "on_the_dopant_percent": 0.1}, "free_electrons": {"with_the_dopant": {"fermi_level_above_the_conduction_edge_eV": 0.681, "fermi_level_above_the_valence_edge_eV": 2.425, "absorption_edge's_rise_eV": 0.664, "optical_mass_in_electron_masses": 0.292, "unscreened_plasma_energy_eV": 1.2}, "undoped_in_a_uniform_background": {"gap_change_eV": -0.012, "fermi_level_above_the_conduction_edge_eV": 0.643, "absorption_edge's_rise_eV": 0.685, "optical_mass_in_electron_masses": 0.264, "unscreened_plasma_energy_eV": 1.26}, "undoped_with_rigid_bands": {"fermi_level_above_the_conduction_edge_eV": 0.641, "absorption_edge's_rise_eV": 0.694, "optical_mass_in_electron_masses": 0.265, "unscreened_plasma_energy_eV": 1.26, "states_at_the_fermi_level_per_eV_cm3": 2.7e+21}}, "band_at_the_fermi_surface": {"slope_over_the_undoped_band's": 0.91, "at_each_pair_of_k_points": [0.87, 0.87, 0.93], "with_only_the_seven_nearest_put_down_to_the_array": 0.93, "with_the_array's_own_slowing": 0.81, "weight_kept_percent": 87, "on_the_dopant_percent": 3.0, "mostly_in_its_shell": "s", "on_the_replaced_atom_when_undoped_percent": 0.8}, "scattering_potential_for_electrons_eV_ang3": 210.0, "notes": ["At some of the sampled k-points the unfolded band isn't well defined, and the values rest on the others.", "The dopant's effect on the Fermi level's depth is uncertain. Against the uniform background it's +0.04 eV by the sampled k-points, but -0.03 eV by the two cells' own k-meshes, of a depth of 0.68 eV."]}, "LAK, a meta-GGA made for gaps and bonding": {"k_mesh": "3×3×3, through Γ", "spin": "It was run without spin.", "outcome": "Each dopant gives 1 free electron to the host's conduction band, or 3.1×10²⁰ cm⁻³.", "gap_change_eV": -0.069, "conduction_edge": {"shift_eV": -0.093, "weight_kept_percent": 90, "on_the_dopant_percent": 2.5, "split_between": [{"shift_eV": -0.093, "weight_percent": 90}, {"shift_eV": 0.436, "weight_percent": 8}]}, "valence_edge": {"shift_eV": -0.024, "weight_kept_percent": 97, "on_the_dopant_percent": 0.1}, "free_electrons": {"with_the_dopant": {"fermi_level_above_the_conduction_edge_eV": 0.77, "fermi_level_above_the_valence_edge_eV": 2.3, "absorption_edge's_rise_eV": 0.757, "optical_mass_in_electron_masses": 0.3, "unscreened_plasma_energy_eV": 1.19}, "undoped_in_a_uniform_background": {"gap_change_eV": -0.003, "fermi_level_above_the_conduction_edge_eV": 0.728, "absorption_edge's_rise_eV": 0.781, "optical_mass_in_electron_masses": 0.278, "unscreened_plasma_energy_eV": 1.23}, "undoped_with_rigid_bands": {"fermi_level_above_the_conduction_edge_eV": 0.729, "absorption_edge's_rise_eV": 0.785, "optical_mass_in_electron_masses": 0.278, "unscreened_plasma_energy_eV": 1.23, "states_at_the_fermi_level_per_eV_cm3": 2.4e+21}}, "band_at_the_fermi_surface": {"slope_over_the_undoped_band's": 0.93, "at_each_pair_of_k_points": [0.87, 0.87, 0.93, 0.96], "with_only_the_seven_nearest_put_down_to_the_array": 0.94, "with_the_array's_own_slowing": 0.85, "weight_kept_percent": 87, "on_the_dopant_percent": 3.7, "mostly_in_its_shell": "s", "on_the_replaced_atom_when_undoped_percent": 0.9}, "scattering_potential_for_electrons_eV_ang3": 210.0, "notes": ["The dopant's effect on the Fermi level's depth is uncertain. Against the uniform background it's +0.04 eV by the sampled k-points, but -0.05 eV by the two cells' own k-meshes, of a depth of 0.77 eV."]}, "no_result": {"HSE06": "It wasn't run in this cell."}, "agreement": "The methods agree on the number of free carriers. At the undoped lattice the gap narrows in r²SCAN, TASK and LAK. Against the rigid bands', the optical mass changes by no more than 8% in r²SCAN and LAK, and rises in TASK. That difference may be due to the correction for the array, rather than to the functionals."}, "run_times": ["PBEsol relaxation of a doped cell in VASP, 6 runs (64 atoms): 303 to 461 s each on 8 vCPUs (AMD EPYC, Intel Xeon).", "r²SCAN relaxation of a doped cell in VASP, 4 runs (64 to 128 atoms): 1,016 to 3,597 s each on 32 vCPUs (AMD EPYC).", "r²SCAN bands of the doped cell in VASP (128 atoms): 4,650 s on 32 vCPUs (AMD EPYC).", "r²SCAN bands of the undoped cell in VASP (128 atoms): 4,084 s on 32 vCPUs (AMD EPYC).", "r²SCAN bands of the undoped cell with carriers in a uniform background in VASP (128 atoms): 2,898 s on 32 vCPUs (AMD EPYC).", "TASK bands of the doped cell in VASP (128 atoms): 5,946 s on 32 vCPUs (AMD EPYC).", "TASK bands of the undoped cell in VASP (128 atoms): 3,160 s on 32 vCPUs (AMD EPYC).", "TASK bands of the undoped cell with carriers in a uniform background in VASP (128 atoms): 2,295 s on 32 vCPUs (AMD EPYC).", "LAK bands of the doped cell in VASP (128 atoms): 2,689 s on 32 vCPUs (AMD EPYC).", "LAK bands of the undoped cell in VASP (128 atoms): 3,393 s on 32 vCPUs (AMD EPYC).", "LAK bands of the undoped cell with carriers in a uniform background in VASP (128 atoms): 5,627 s on 32 vCPUs (AMD EPYC).", "r²SCAN stress of the doped cell in VASP (128 atoms): 2,566 s on 32 vCPUs (Intel Xeon).", "r²SCAN stress of the undoped cell in VASP (128 atoms): 2,832 s on 32 vCPUs (AMD EPYC)."]}